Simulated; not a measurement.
{"step": "Al(N(CH3)2)F2* → AlF2* + N(CH3)2*", "face": "γ-TiAl(110)", "about": "Part of a network of reactions for the thermal atomic layer deposition of TiAl on itself. The slab was cut from the crystal at rev-vdW-DF2's lattice (a = 2.808, c = 4.064 Å), and is 8.4 Å thick, with its lowest 57% of atoms held and Al outermost. Its indices are those of the usual four-atom cell, whose a is √2 times that one. In rev-vdW-DF2 it had the lowest surface energy, by only 1 to 3%, of 8 endings of 5 low-index faces that aren't polar, each in its smallest cell, at chemical potentials midway between those of the film's equilibria with its two neighbouring solids. In rev-vdW-DF2's tests of this slab with Cl, CO and an adatom, a finer k-mesh than the energies' moved an energy of adsorption by up to 0.02 eV (1.3%), a wider cell (where the site was the same) by 0.02 eV (1.4%), and more held layers by 0.09 eV (6.0%), where the percentages are of those energies' mean size. The film is taken to be this form of the crystal, though it may grow in another, or be amorphous. The clean slab has no moment in rev-vdW-DF2, but r²SCAN+rVV10 has a magnetic state that is 5 meV an atom lower, which isn't used.", "method": "Plane-wave PAW DFT in our DFT code. rev-vdW-DF2 made the structures and vibrations, from starts that learned potentials proposed, and r²SCAN+rVV10, optB88-vdW and RPBE are single points on those structures. optB88-vdW is close kin to rev-vdW-DF2, so their agreement shows little, and RPBE has no dispersion, so it binds large fragments too weakly. A star marks what is adsorbed. Each fragment is alone in its cell on a clean face, where a film that grows is crowded and rough. Energies are electronic, with no zero-point energy unless they say so. The slab is Al48Ti36, with its lowest 48 atoms held, in a cell of 1.37 nm² by 25 Å, with a dipole correction. Its k-mesh is 2×2 shifted for structures and 3×3 for energies, which are extrapolated from a Gaussian smearing of 0.2 eV. Each energy had a search for lower electronic states. rev-vdW-DF2's also tested for a magnet, and the other methods have spin only where it found one. Wavenumbers are with the slab held still, so by the reduced mass the stretch of a bond to one of its atoms is too low, by up to about half where that atom is much the lighter. Reactants and products are each at their lowest found, and apart, from runs that aren't among those timed here. Free molecules and solids were relaxed in rev-vdW-DF2 too, in cells and meshes of their own, and each method has one cutoff for them and the slab. Atoms count as bonded within 1.22 times the sum of their covalent radii plus 0.1 Å, and hollows of different stacking aren't told apart.", "search": "The learned potential PET-MAD began 18 scans and 40 guesses with the bonds half made, and refined the lowest, which it also tried at 24 other places. Another learned potential climbed from 32 copies of the lowest tops. DFT tried 2 of the lowest paths, and a lower one may exist. Moves between sites and conformers are taken to be faster than the step. One calculator jumped between all these structures, which is the likely cause of any warning on its trajectory's energy.", "known_errors": ["Against 15 barriers of small molecules on Ru, Rh, Ir and NiAl, derived from measurements (three are those of functionals that match molecular beams, one of them RPBE), the mean absolute error was 0.41 eV (46% of the mean size) in rev-vdW-DF2, 0.50 (55%) in r²SCAN+rVV10, 0.35 (39%) in optB88-vdW and 0.16 (18%) in RPBE. On average rev-vdW-DF2 put the 7 from the gas 0.56 eV (77%) too low, the 5 splittings on the surface 0.29 eV (31%) too low and the 3 recombinations 0.28 eV (22%) too high. In rev-vdW-DF2, 29 differences between them of over 0.2 eV (0.87 on average) were 58% off, and 86% had the right sign. So rev-vdW-DF2 missed our pass mark (0.2 eV and 25%, with differences under 50% off and 85% right in sign). RPBE met it. Trends between faces are barely tested. No measured case had a halogen, a precursor or a large ligand, or was on Mo or a silicide.", "In all 26 whole reactions that were checked against tabulated enthalpies (of metal halides, carbonyls and RuO₄), all four methods put the way from the gaseous precursor to the film too far uphill, by a mean 1.6 to 1.9 eV a molecule (47% to 57% of the mean size). Their spread doesn't show this error, and how it's shared among the steps is unknown.", "A random 162 steps were searched again on PET-MAD alone, about three times as hard and from another seed. In rev-vdW-DF2 its top was over 0.1 eV lower (about 14% of a typical barrier) in 24, and that much higher in 11. Only 10 of the lower ones were converged saddles that lead to the products, and those were at most 0.5 eV lower.", "As a test of the program alone, VASP made r²SCAN+rVV10 single points on the same structures for 1099 steps of smaller fragments without spin. Its barriers differed from our DFT code's by a mean 0.004 eV (0.6% of their mean size), and by at most 0.03."], "outcome": "The top is a saddle that was converged on DFT's forces, with a negative curvature along its mode. DFT relaxations from its two sides gave the structures before and after it. Those could stop at 0.05 eV/Å, so either may be a shelf and no true minimum.", "top_above_the_reactants_eV": {"rev-vdW-DF2": 0.97, "r²SCAN+rVV10": 1.09, "optB88-vdW": 0.99, "RPBE": 0.94, "range": "0.15 eV, 15% of their mean size (0.12 eV without RPBE)"}, "top_above_the_free_molecule_eV": {"rev-vdW-DF2": -1.55, "r²SCAN+rVV10": -1.72, "optB88-vdW": -1.57, "RPBE": -0.67, "range": "1.05 eV, 76% of their mean size (0.17 eV without RPBE)", "signs": "agree"}, "reaction_energy_eV": {"rev-vdW-DF2": 0.49, "r²SCAN+rVV10": 0.58, "optB88-vdW": 0.52, "RPBE": 0.5, "range": "0.09 eV, 17% of their mean size (0.09 eV without RPBE)", "signs": "agree"}, "rates": {"about": "By transition-state theory, at kT/h over the highest in free energy of the top and the two sides, with no tunnelling, diffusion or count of equivalent paths. Where two fragments meet, a constant is per site, and is to be multiplied by both coverages. The adsorbate's atoms vibrate harmonically on a rigid slab, with imaginary modes and those under 50 cm⁻¹ raised to that, which understates the entropy of what is loosely bound.", "°C": [200, 300, 400], "forward": {"rev-vdW-DF2_zero_point_change_to_the_top_eV": -0.05, "rev-vdW-DF2_prefactor_over_the_top_at_300_°C_per_s": "1.6e+13", "log10_rate_constant_per_s": {"rev-vdW-DF2": [3.3, 5.1, 6.3], "r²SCAN+rVV10": [2.0, 4.0, 5.4], "optB88-vdW": [3.1, 4.9, 6.2], "RPBE": [3.6, 5.4, 6.6], "range": [1.6, 1.4, 1.2], "range_without_RPBE": [1.3, 1.1, 0.9]}}, "backward": {"rev-vdW-DF2_zero_point_change_to_the_top_eV": -0.03, "rev-vdW-DF2_prefactor_over_the_top_at_300_°C_per_s": "6.7e+12", "log10_rate_constant_per_s": {"rev-vdW-DF2": [7.9, 8.8, 9.4], "r²SCAN+rVV10": [7.7, 8.6, 9.2], "optB88-vdW": [8.1, 8.9, 9.5], "RPBE": [8.4, 9.2, 9.8], "range": [0.7, 0.6, 0.6], "range_without_RPBE": [0.4, 0.3, 0.3]}}, "from_the_gas": {"about": "Of an ideal gas that is trapped at every collision, and then either leaves or takes this step, on 15 sites a nm².", "collisions_per_site_and_s_at_10_Pa": [7700.0, 7000.0, 6500.0], "log10_chance_per_collision": {"rev-vdW-DF2": [0.0, 0.0, 0.0], "r²SCAN+rVV10": [0.0, 0.0, 0.0], "optB88-vdW": [0.0, 0.0, 0.0], "RPBE": [0.0, -0.1, -0.4], "range": [0.0, 0.1, 0.4], "range_without_RPBE": [0.0, 0.0, 0.0]}}}, "in_rev-vdW-DF2": {"apart": {"Al(N(CH3)2)F2*": "Al to 4 Al and 1 Ti; N to 1 Al; F to 1 Al", "AlF2*": "Al to 4 Al and 1 Ti; F to 1 Al", "N(CH3)2*": "N to 2 Al"}, "along_the_path": {"before": {"eV_against_the_top_on_the_structures_mesh": -0.86, "parting_Al1–N6_Å": 1.97, "bonded": "Al to 4 Al and 1 Ti; N to 1 Al; F to 1 Al"}, "top": {"eV_against_the_top_on_the_structures_mesh": 0.0, "parting_Al1–N6_Å": 3.15, "bonded": "Al to 4 Al and 1 Ti; N to 1 Al; F to 1 Al"}, "after": {"eV_against_the_top_on_the_structures_mesh": -0.52, "parting_Al1–N6_Å": 3.83, "bonded": "Al to 4 Al and 1 Ti; N to 2 Al; F to 1 Al"}}, "at_the_top": {"bonds_to_the_slab_Å": {"Al1–Ti(s)": [2.62], "Al1–Al(s)": [2.7, 2.85, 2.87, 3.1], "N6–Al(s)": [1.88], "F12–Al(s)": [1.9]}, "own_bonds_Å": {"C2–N6": 1.46, "N6–C7": 1.46, "Al1–F11": 1.68, "Al1–F12": 1.84}, "bader_charge_e": -1.46, "bader_charges_e": {"Al1": 1.12, "C2": 0.33, "N6": -1.37, "C7": 0.32, "F11": -0.88, "F12": -0.97}, "work_function_eV": {"clean": 4.29, "with_it": 4.5}, "d_band_centre_of_the_bonded_atoms_when_clean_eV": 1.13, "largest_move_of_a_slab_atom_Å": 0.22, "wavenumbers_cm-1": "107i 66 79 103 118 127 139 170 192 212 216 237 260 293 333 475 487 770 925 1031 1064 1110 1127 1218 1384 1406 1412 1425 1432 1454 2861 2873 2911 2924 2982 2986", "structure_Å": "Al1 0.00 0.00 1.36; C2 3.14 -2.18 2.78; H3 3.52 -3.15 3.18; H4 2.89 -1.54 3.65; H5 3.95 -1.70 2.22; N6 1.98 -2.38 1.92; C7 0.89 -3.01 2.67; H8 0.00 -3.14 2.04; H9 1.19 -4.01 3.05; H10 0.61 -2.40 3.55; F11 -0.75 -0.32 2.83; F12 1.46 0.98 1.90; Ti(s) -0.07 -0.29 -1.24; Al(s) 2.09 1.16 0.11; Al(s) -2.24 1.12 -0.01; Al(s) 1.95 -1.73 0.16; Al(s) -2.20 -1.68 -0.02"}}, "notes": ["No barrier was sought between the gas and its adsorbed state."], "run_times": ["a search for a fragment's poses with the learned potential PET-MAD (96 atoms): 749 s on 16 vCPUs (AMD EPYC).", "a search for a step's saddles with the learned potential PET-MAD (96 atoms): 1,719 s on 16 vCPUs (Intel Xeon).", "rev-vdW-DF2 search for a saddle and its ends in our DFT code, with the learned potential PET-MAD choosing the steps (96 atoms): 507 s on 16 vCPUs (AMD EPYC).", "rev-vdW-DF2 relaxation of a slab in our DFT code (84 atoms): 24 s on 16 vCPUs (AMD EPYC).", "rev-vdW-DF2 single point on a slab in our DFT code, with a search for lower electronic states, 3 runs (84 to 96 atoms): 22 to 1,135 s each on 16 vCPUs (AMD EPYC, Intel Xeon).", "r²SCAN+rVV10 single point on a slab in our DFT code, with a search for lower electronic states, 2 runs (84 to 96 atoms): 85 to 167 s each on 16 vCPUs (AMD EPYC).", "optB88-vdW single point on a slab in our DFT code, with a search for lower electronic states, 2 runs (84 to 96 atoms): 35 to 188 s each on 16 vCPUs (AMD EPYC, Intel Xeon).", "RPBE single point on a slab in our DFT code, with a search for lower electronic states, 2 runs (84 to 96 atoms): 26 to 58 s each on 16 vCPUs (AMD EPYC, Intel Xeon).", "searches for saddles and their ends with a learned potential, and not DFT (96 atoms): 70 s on one shared H100.", "rev-vdW-DF2 force constants of an adsorbate by finite differences in our DFT code, 2 runs (96 atoms): 576 to 705 s each on 16 vCPUs (Intel Xeon)."]}